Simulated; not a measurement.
{"formula": "Sr6Mn2RuO12", "space_group": "C2/m", "property": "Mössbauer parameters", "of": {"nucleus": "99Ru"}, "method": {"name": "r²SCAN", "program": "dft", "known_error": "In our tests its isomer shifts missed 11 measured ones by 0.06 mm/s on average, of a range of 1.9."}, "notes": ["The parameters are for atoms at rest. Velocities are for the γ ray of 89.4 keV. They are calculated without the U, on the structure and in the magnetic order that r²SCAN+U gave. The coupling is eQVzz, for the excited level's tabulated quadrupole moment Q of +231 mb (Stone, IAEA, INDC(NDS)-0833, 2021).", "The hyperfine field rests on the calculated magnetic order, leaves out its orbital and dipolar parts, which can be as large, and isn't given as a value. In our tests on two oxides, with parallel spins, it was 0.9 and 2.9 times the measured one.", "The isomer shift is against Ru metal, from the density at the nucleus by a straight line that is fitted to the measured shifts of 11 sites. Four of those are complex ions, which we calculated in salts of our own choice. We haven't compared this nucleus's calculated couplings with measured ones.", "The gradients are those of the magnetic state, whose order, uneven filling of the orbitals or slight distortion can give a site a gradient or an asymmetry that the structure's symmetry forbids.", "The gradient at Ru depends on how its open d shell is filled, which spin–orbit coupling, left out here, can change. In our tests on four salts of Fe with nearly degenerate d orbitals, the splittings were mostly 1.6 to 3 times too large.", "The remaining notes are on the crystal's structure and ground state.", "r²SCAN+U can choose the wrong magnetic order, or give one to a crystal that really has none."], "caution": "The crystal's structure or ground state is in some doubt; see the notes after the results.", "values": {"sites": {"Ru": {"isomer_shift_mm_per_s": 0.06, "quadrupole_coupling_mm_per_s": 0.04, "Vzz_1e21_V_per_m2": 0.49, "asymmetry": 0.15, "Vzz_axis": "along a", "contact_hyperfine_field_T": null}}}, "structure": {"cell": {"a": 16.482, "b": 5.49, "c": 6.799, "beta": 113.8}, "sites": [["Sr", "4i", 0.1221, 0, 0.7159], ["Sr", "4i", 0.2176, 0, 0.2885], ["Sr", "4i", 0.4517, 0, 0.7091], ["Mn", "4i", 0.3318, 0, 0.9996], ["Ru", "2a", 0, 0, 0], ["O", "4e", 0.25, 0.25, 0], ["O", "4i", 0.0533, 0, 0.3193], ["O", "4i", 0.2814, 0, 0.6867], ["O", "4i", 0.3857, 0, 0.3135], ["O", "8j", 0.0824, 0.2486, 0]], "relaxed_in": "r²SCAN+U (U = 1.7 eV on Mn)", "starting_structure": "a guess, made by putting other elements into another crystal's structure, and relaxing or resizing it with learned potentials"}, "ground_state": {"method": "r²SCAN+U", "program": "dft", "energy_above_hull_meV_per_atom": 0, "magnetic_order": "ferrimagnetic"}, "notes_on_the_results": {"notes": ["At Ru the calculation gives a contact hyperfine field of +50.9 T, counted as positive along the crystal's net spin moment.", "By Löwdin's projections, Ru's d orbitals hold 6.01 electrons, and dxy + dx²−y² − (dxz + dyz)/2 − dz² is +0.03, with z along the axis of Vzz. These counts move charge from anions to cations, so they compare only between sites with like neighbours, and to about 0.03 electron. A positive imbalance makes Vzz more positive, but uneven p orbitals, which aren't counted, often outweigh it.", "The remaining notes are on the crystal's structure and ground state.", "The electrons with a U may settle in several states, and this is the lowest that a search found in this cell.", "The crystal comes out as a metal with its U, which suits insulators: a U favours moments, and an order of charges or orbitals that would open a gap can be missed.", "The ground state leaves out spin–orbit coupling, which is strong on Ru, and can change or remove the moments, and with them the order and any gap."]}, "run_times": {"this_property": ["r²SCAN single point (21 atoms, 36 k-points, spin-polarised): 53 s on 4 vCPUs (AMD EPYC).", "r²SCAN single point, 2 runs (21 atoms, 320 k-points, spin-polarised): 72 to 85 s each on 16 vCPUs (AMD EPYC).", "r²SCAN single point with electric field gradients, 2 runs (21 atoms, spin-polarised): 59 s (320 k-points) and 2.5 min (768 k-points) on 16 vCPUs (AMD EPYC).", "Together these used 1.7 vCPU-hours."]}}